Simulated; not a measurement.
{"formula": "LaYC3", "space_group": "I2_13", "property": "relaxed structure and formation energy", "method": {"name": "r²SCAN", "program": "dft", "known_error": "On alloys and other crystals with few anions or none in our tests, it missed measured formation enthalpies by 0.05 eV per atom and volumes by 1.5% on average. Its competing phases and elements may have used any of our builds. Put on one zero, their energies agreed within 0.13 meV per atom in nine of ten, but about one magnetic run in fifty ended in another state."}, "notes": ["A learned potential took the relaxation's first steps, and DFT finished it. No distortion of lower symmetry was looked for, except any that an order of spins or orbitals brings, so the crystal may be unstable against one.", "The hull is built from a list of measured and predicted phases of these elements, in the same method. Most of those were relaxed by a learned potential and then loosely by DFT, which in a few left the potential's cell as it was.", "In our tests the cohesive energies of 22 transition metals missed by 0.4 eV per atom on average, and a compound carries its elements' errors in proportion.", "The states at the Fermi level are averaged over about 0.1 eV.", "A label such as C1 counts that element's sites, in the structure's order.", "Our list of phases has no other structure of this formula, so none was compared.", "The relaxed crystal is itself among the listed phases, one from the Materials Project."], "structure": {"cell": {"a": 8.546}, "sites": [["La", "8a", 0.3034, 0.3034, 0.3034], ["Y", "8a", 0.0499, 0.0499, 0.0499], ["C", "12b", 0.2862, 0, 0.25], ["C", "12b", 0.4412, 0, 0.25]], "relaxed_in": "r²SCAN", "before_relaxation": {"source": "a calculated one from the Materials Project", "space_group": "I2_13", "cell": {"a": 8.546}, "sites": [["La", "8a", 0.3035, 0.3035, 0.3035], ["Y", "8a", 0.0504, 0.0504, 0.0504], ["C", "12b", 0.2892, 0, 0.25], ["C", "12b", 0.4455, 0, 0.25]]}}, "values": {"formation_energy_eV_per_atom": -0.311, "energy_above_hull_meV_per_atom": 82, "cohesive_energy_eV_per_atom": 6.49, "band_gap_eV": 0.0, "states_at_fermi_level_per_eV_per_atom": 0.32, "unenhanced_sommerfeld_coefficient_mJ_per_K2_per_mol_of_atoms": 0.76, "density_g_per_cm3": 5.62, "volume_Å3_per_atom": 15.6, "magnetic_order": "none", "dimensions_of_bonding": 3, "is_polar": false, "nearest_neighbours_Å": {"C–C": 1.32, "Y–C": 2.6, "La–C": 2.64}, "neighbours": {"La": "9 C (3 at 2.64, 3 at 2.79 and 3 at 2.88 Å), 3 La at 3.48 Å and 2 Y at 3.65 and 3.75 Å", "Y": "9 C (3 at 2.60, 3 at 2.68 and 3 at 2.95 Å), 3 Y at 3.53 Å and 2 La at 3.65 and 3.75 Å", "C1": "1 C at 1.32 Å, 2 La at 2.64 Å and 4 Y (2 at 2.68 and 2 at 2.95 Å)", "C2": "1 C at 1.32 Å, 2 Y at 2.60 Å and 4 La (2 at 2.79 and 2 at 2.88 Å)"}, "lowest_mixture_of_other_formulas": [{"formula": "La4C7", "space_group": "P2_1/c", "share_of_atoms": 0.489, "formation_energy_eV_per_atom": -0.325, "structure_is_by_analogy": true}, {"formula": "Y3C4", "space_group": "P4/mnc", "share_of_atoms": 0.467, "formation_energy_eV_per_atom": -0.475, "structure_is_from": "the Materials Project"}, {"formula": "LaC", "space_group": "P-1", "share_of_atoms": 0.044, "formation_energy_eV_per_atom": -0.287, "structure_is_from": "Alexandria"}], "energy_above_that_mixture_meV_per_atom": 82}, "notes_on_the_results": {"notes": ["Through its 9 C, La shares faces with 3 La and 8 Y, edges with 3 La, and corners with 6 La. Through its 9 C, Y shares faces with 8 La and 3 Y, edges with 3 Y, and corners with 6 Y.", "The formation energy is relative to double hcp La, hcp Y (ferromagnetic in r²SCAN, unlike the real metal; the moments lower that metal by about 40 meV per Y atom) and graphite.", "No lower state came from starting with parallel spins."]}, "run_times": {"relaxation_and_ground_state": ["r²SCAN single point, 5 runs (20 atoms): from 11 s (5×5×5 k-mesh, light settings) to 2.0 min (5×5×5 k-mesh, spin-polarised, light settings) on 4 vCPUs, summing to 2.9 min.", "r²SCAN relaxation (20 atoms, 5×5×5 k-mesh, 5 steps): 15 s on 4 vCPUs (Intel Xeon 6975P-C).", "r²SCAN single point with band energies (20 atoms, 6×6×6 k-mesh, bands at 59 k-points): 21 s on 16 vCPUs (AMD EPYC).", "Together these used 18 vCPU-minutes."]}}